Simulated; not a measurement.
{"material": "amorphous SiO₂/largely crystalline HfO₂ with an oxide layer of 75% Ge and 25% Ce", "family": "dipole layers between amorphous silica and largely crystalline hafnia", "design": {"dopant": "Ge", "codopant": "Ce", "share": 25}, "added_cations_1e14_per_cm2": {"Ce": 1.81, "Ge": 5.44}, "method": "Learned potentials made this structure. NEP89 quenched the two films, and PET-MAD relaxed them, and then, with every mass set to 25 u, melted the middle of the stack at 5000 K, held it at 3200 K for 4.5 ps, cooled it to 1400 K in 9 ps and then to 100 K, and relaxed it. r²SCAN at 500 eV (PAW, Γ point, dipole correction) then relaxed it for up to 12 steps, towards 0.12 eV/Å. Atoms tagged 0 stayed where the potentials put them, and those tagged 2 moved as one body. The undoped stacks' and crystalline oxides' values were calculated beforehand in the DFT code, with the same PAW files. A threshold shift is the vacuum step of a blank, which is the same stack with a layer of HfO₂, less this stack's.", "check_against_measurements": "This method missed its check: for six elements, differences between mean shifts were 0.32 V off, where 0.25 was allowed and predicting no change gives 0.44. That supports a large change's direction, and not its size. The other quantities are unchecked. No measured shift was compared for Ce. No measured shift was compared for Ge.", "limits": "There is no silicon channel, gate metal or fixed charge, and the layer was put at the interface by hand. The potentials have no explicit long-range electrostatics. PET-MAD's energies favour large dipoles more than r²SCAN's do, so it probably exaggerates differences between layers. The slab's free faces can set its gap. The melt's height is fixed by an assumed volume for each oxide, which the added thickness mostly repeats.", "note": "This is one small glass. Its step scatters from glass to glass by 0.6 to 1.2 V, depending on the layer, so only the mean of many is a prediction. A state's shares are as the DFT code divides it among the atoms, and another division would give other shares.", "zero_of_the_shifts": "The blank only adds HfO₂ to HfO₂, which should shift nothing, yet its vacuum step lies 0.26 ± 0.05 V from that of the stack with no layer, for an unknown cause. So the zero of these shifts is unsure by about that much, and those from the blank were mostly more negative than the measured ones.", "threshold_shift_of_all_cells_V": {"mean": -0.281, "standard_error": 0.07, "cells": 121, "mean_from_the_stack_with_no_layer": -0.006}, "r2SCAN": {"vacuum_step_hafnia_less_silica_eV": -0.99, "slab_gap_eV": 1.457, "highest_filled_state_shares": {"Si": 0.0, "O": 0.95, "Hf": 0.04, "Ge": 0.01, "Ce": 0.0}, "lowest_empty_state_shares": {"Si": 0.0, "O": 0.04, "Hf": 0.0, "Ge": 0.0, "Ce": 0.95}, "threshold_shift_V": -0.794, "largest_force_left_eV_per_angstrom": 0.095, "dopants": {"Ce": {"effective_coordination_number": 4.19, "oxygen_bond_angstrom": 2.169, "share_of_its_oxygens_on_Si": 0.33, "share_of_its_oxygens_on_Hf": 0.67}, "Ge": {"effective_coordination_number": 4.13, "oxygen_bond_angstrom": 1.768, "share_of_its_oxygens_on_Si": 0.41, "share_of_its_oxygens_on_Hf": 0.41}}, "Si_O_Si_bridges": 40, "oxygens_on_one_Si": 16, "O_O_bonds": 0}, "structure_from_the_learned_potentials": {"cell_angstrom": [10.5, 10.5, 29.0], "elements": "Si Si Si O O Si O Si O O O O O Si O Si O Si O O O Si O O Si O O O O O Si Si Si O Si Si O Si O O O O Si O Si O O O O O Si Si O O O Si Si O O O Si O O Si O O O O O O O O O O Hf O Hf Hf Hf O O Hf O O O O O O Hf Hf O Hf Hf O O Hf Hf O O Hf Hf Hf O O O Hf O Hf O Hf Hf O O O O O Hf O O Hf O O O O O O O O O O Hf O O O O O Hf O O Hf O O O Hf O O Ge Ge Ge O O Ce Ge O O O O O O O O O O Ge Ce O O Ge", "tags": "011111111000010101011101111100100011001111100111110000000001000010010111211122221121122112212122121221212111221211121122111121211211222121222221111111111111111111111111", "positions_angstrom": [[6.223, 4.49, 6.46], [5.389, 4.309, 9.279], [0.468, 2.06, 10.788], [4.141, 2.187, 12.974], [0.036, 2.449, 12.351], [2.136, 3.302, 16.214], [3.541, 3.334, 15.386], [8.44, 8.385, 11.328], [1.4, 4.763, 16.419], [4.187, 0.811, 5.81], [7.568, 8.087, 5.911], [6.368, 3.982, 7.988], [7.666, 4.291, 5.712], [3.618, 7.933, 11.31], [9.73, 7.758, 7.393], [4.946, 1.085, 12.053], [4.166, 2.169, 8.004], [7.133, 2.467, 10.956], [9.373, 4.705, 7.647], [9.243, 5.206, 13.379], [4.935, 10.248, 12.937], [4.077, 9.259, 13.892], [4.89, 8.663, 6.265], [2.634, 9.906, 14.168], [8.687, 6.628, 13.979], [5.761, 5.762, 9.806], [7.648, 7.231, 10.513], [8.053, 3.578, 11.645], [3.679, 10.112, 8.103], [10.27, 10.38, 7.12], [7.421, 10.488, 9.429], [9.988, 9.17, 8.134], [6.169, 7.696, 6.72], [6.127, 0.39, 8.285], [6.193, 7.281, 9.812], [4.621, 3.257, 14.15], [9.416, 6.224, 5.363], [9.2, 7.764, 5.858], [9.927, 2.976, 9.905], [1.95, 2.467, 10.29], [3.972, 7.983, 12.882], [10.047, 8.568, 10.944], [0.887, 9.35, 10.388], [8.571, 9.499, 8.811], [10.389, 3.931, 8.659], [4.961, 8.177, 10.434], [7.835, 1.5, 9.853], [5.844, 3.213, 10.348], [1.014, 4.939, 9.304], [8.454, 7.79, 12.838], [9.216, 4.729, 6.016], [3.746, 9.859, 6.483], [6.428, 7.874, 8.344], [5.076, 3.48, 5.855], [2.205, 9.547, 5.943], [0.645, 10.102, 5.787], [0.906, 2.618, 6.118], [0.977, 9.071, 8.754], [0.717, 1.18, 5.315], [3.761, 4.374, 9.24], [3.995, 2.358, 6.384], [5.842, 6.102, 6.422], [2.51, 2.918, 5.992], [4.596, 0.791, 8.766], [4.504, 0.84, 10.444], [0.59, 2.769, 7.737], [10.373, 3.712, 5.441], [2.326, 8.887, 10.985], [10.183, 8.895, 5.092], [0.517, 0.419, 10.74], [6.499, 1.527, 12.092], [4.594, 4.723, 13.405], [9.72, 4.691, 22.086], [7.902, 1.082, 16.428], [0.869, 4.564, 18.566], [3.218, 6.362, 11.234], [0.971, 0.556, 22.379], [6.22, 8.464, 23.476], [2.716, 3.218, 23.478], [6.22, 9.938, 22.087], [2.369, 6.265, 14.184], [9.786, 1.864, 19.736], [6.219, 1.966, 21.893], [1.056, 0.731, 20.139], [4.238, 8.63, 20.119], [4.468, 1.921, 23.851], [0.969, 1.926, 23.851], [4.526, 0.879, 20.288], [6.27, 2.499, 19.817], [9.719, 3.22, 23.478], [2.721, 9.941, 22.093], [9.604, 7.29, 19.672], [6.216, 3.217, 23.478], [0.949, 8.511, 20.01], [0.969, 7.174, 23.852], [9.722, 8.469, 23.48], [6.144, 7.497, 16.169], [2.72, 1.968, 21.893], [1.175, 2.258, 15.488], [4.469, 0.554, 22.378], [4.467, 5.803, 22.372], [7.593, 10.468, 18.144], [6.222, 7.215, 21.889], [4.582, 6.146, 20.162], [7.965, 1.922, 23.849], [1.021, 9.764, 18.412], [8.232, 3.325, 19.847], [2.739, 2.102, 19.685], [7.97, 7.171, 23.845], [0.968, 5.808, 22.375], [6.356, 7.685, 19.841], [0.965, 4.368, 23.905], [9.918, 3.107, 18.088], [9.848, 7.144, 15.003], [6.141, 1.354, 18.292], [4.468, 4.362, 23.899], [9.59, 8.801, 16.006], [0.886, 5.991, 20.167], [9.725, 1.97, 21.895], [2.72, 8.467, 23.478], [8.062, 8.706, 19.48], [0.822, 9.852, 16.318], [10.242, 8.092, 17.839], [7.661, 8.849, 16.631], [7.968, 4.364, 23.901], [7.879, 6.305, 20.315], [9.722, 9.941, 22.091], [7.904, 0.868, 20.18], [4.481, 6.108, 16.483], [6.218, 4.688, 22.086], [2.603, 7.295, 19.774], [1.077, 3.25, 20.052], [4.471, 7.169, 23.845], [2.718, 7.218, 21.891], [9.73, 7.22, 21.892], [4.347, 3.406, 19.585], [7.968, 5.803, 22.374], [2.947, 0.332, 18.408], [2.716, 4.69, 22.09], [7.969, 0.553, 22.378], [4.471, 9.611, 23.903], [7.968, 9.613, 23.904], [0.972, 9.616, 23.908], [4.779, 5.183, 18.41], [2.578, 8.255, 17.937], [8.811, 2.475, 14.287], [4.378, 10.053, 19.085], [7.615, 2.566, 15.599], [2.341, 4.201, 10.235], [6.216, 6.717, 18.101], [7.286, 6.605, 14.84], [0.804, 0.563, 14.345], [9.184, 3.514, 12.958], [2.695, 5.695, 18.416], [7.472, 9.695, 10.926], [8.004, 4.044, 16.457], [9.487, 5.567, 18.395], [5.782, 9.333, 18.329], [9.666, 9.95, 14.32], [6.055, 2.868, 14.783], [6.496, 4.155, 18.497], [4.784, 8.661, 15.234], [9.696, 0.281, 18.384], [8.353, 4.172, 18.207], [2.446, 6.83, 16.217], [2.152, 4.305, 11.998], [2.326, 2.961, 17.811], [3.124, 5.512, 12.822]]}, "structure_after_r2SCAN": {"cell_angstrom": [10.5, 10.5, 29.0], "elements": "Si Si Si O O Si O Si O O O O O Si O Si O Si O O O Si O O Si O O O O O Si Si Si O Si Si O Si O O O O Si O Si O O O O O Si Si O O O Si Si O O O Si O O Si O O O O O O O O O O Hf O Hf Hf Hf O O Hf O O O O O O Hf Hf O Hf Hf O O Hf Hf O O Hf Hf Hf O O O Hf O Hf O Hf Hf O O O O O Hf O O Hf O O O O O O O O O O Hf O O O O O Hf O O Hf O O O Hf O O Ge Ge Ge O O Ce Ge O O O O O O O O O O Ge Ce O O Ge", "tags": "011111111000010101011101111100100011001111100111110000000001000010010111211122221121122112212122121221212111221211121122111121211211222121222221111111111111111111111111", "positions_angstrom": [[6.223, 4.49, 6.46], [5.386, 4.332, 9.266], [0.469, 2.098, 10.754], [4.024, 2.356, 12.762], [0.015, 2.544, 12.289], [1.878, 3.542, 15.908], [3.314, 3.532, 15.131], [8.438, 8.435, 11.285], [1.156, 5.011, 16.095], [4.187, 0.811, 5.81], [7.568, 8.087, 5.911], [6.368, 3.982, 7.988], [7.666, 4.291, 5.712], [3.63, 8.018, 11.209], [9.73, 7.758, 7.393], [4.881, 1.185, 12.002], [4.166, 2.169, 8.004], [7.1, 2.489, 10.922], [9.373, 4.705, 7.647], [9.23, 5.301, 13.303], [4.767, 10.416, 12.97], [3.874, 9.35, 13.781], [4.89, 8.663, 6.265], [2.368, 9.838, 13.991], [8.622, 6.695, 13.915], [5.779, 5.762, 9.838], [7.698, 7.253, 10.458], [8.013, 3.656, 11.532], [3.679, 10.112, 8.103], [10.27, 10.38, 7.12], [7.414, 10.503, 9.411], [9.988, 9.17, 8.134], [6.169, 7.696, 6.72], [6.127, 0.39, 8.285], [6.221, 7.281, 9.809], [4.452, 3.416, 13.958], [9.416, 6.224, 5.363], [9.2, 7.764, 5.858], [9.91, 2.981, 9.88], [1.952, 2.48, 10.242], [3.989, 8.062, 12.78], [10.054, 8.616, 10.941], [0.891, 9.396, 10.377], [8.571, 9.499, 8.811], [10.389, 3.931, 8.659], [5.006, 8.221, 10.389], [7.823, 1.517, 9.838], [5.789, 3.201, 10.313], [1.013, 4.953, 9.249], [8.387, 7.853, 12.784], [9.216, 4.729, 6.016], [3.746, 9.859, 6.483], [6.428, 7.874, 8.344], [5.076, 3.48, 5.855], [2.205, 9.547, 5.943], [0.645, 10.102, 5.787], [0.906, 2.618, 6.118], [0.977, 9.071, 8.754], [0.717, 1.18, 5.315], [3.762, 4.42, 9.167], [3.995, 2.358, 6.384], [5.842, 6.102, 6.422], [2.51, 2.918, 5.992], [4.596, 0.791, 8.766], [4.472, 0.843, 10.416], [0.59, 2.769, 7.737], [10.373, 3.712, 5.441], [2.361, 9.01, 10.933], [10.183, 8.895, 5.092], [0.507, 0.46, 10.756], [6.454, 1.562, 12.066], [4.51, 4.895, 13.243], [9.41, 4.996, 21.774], [7.689, 1.146, 16.112], [0.573, 4.834, 18.246], [3.161, 6.477, 11.076], [0.661, 0.861, 22.067], [5.91, 8.769, 23.164], [2.406, 3.523, 23.166], [5.91, 10.243, 21.774], [2.172, 6.453, 13.907], [9.493, 2.155, 19.44], [5.909, 2.271, 21.581], [0.765, 1.024, 19.833], [3.892, 8.908, 19.815], [4.158, 2.226, 23.539], [0.659, 2.231, 23.539], [4.241, 1.154, 19.961], [5.99, 2.756, 19.496], [9.409, 3.525, 23.166], [2.411, 10.246, 21.78], [9.29, 7.556, 19.371], [5.906, 3.522, 23.166], [0.656, 8.797, 19.735], [0.66, 7.479, 23.54], [9.412, 8.774, 23.168], [5.944, 7.606, 15.926], [2.41, 2.273, 21.58], [0.942, 2.504, 15.149], [4.159, 0.859, 22.066], [4.157, 6.108, 22.059], [7.305, 10.692, 17.892], [5.912, 7.52, 21.577], [4.274, 6.424, 19.862], [7.655, 2.226, 23.537], [0.698, 10.05, 18.15], [7.936, 3.603, 19.533], [2.442, 2.375, 19.377], [7.66, 7.476, 23.533], [0.659, 6.112, 22.063], [6.035, 7.958, 19.554], [0.655, 4.673, 23.592], [9.647, 3.365, 17.787], [9.744, 7.314, 14.93], [5.898, 1.627, 17.95], [4.158, 4.667, 23.587], [9.279, 9.059, 15.724], [0.568, 6.271, 19.838], [9.415, 2.275, 21.582], [2.41, 8.772, 23.166], [7.747, 8.978, 19.221], [0.464, 10.176, 16.067], [9.91, 8.411, 17.582], [7.366, 9.015, 16.37], [7.658, 4.669, 23.588], [7.568, 6.576, 20.003], [9.412, 10.246, 21.779], [7.586, 1.16, 19.882], [4.213, 6.259, 16.196], [5.908, 4.993, 21.774], [2.287, 7.564, 19.468], [0.796, 3.545, 19.74], [4.161, 7.474, 23.532], [2.408, 7.523, 21.579], [9.42, 7.525, 21.58], [4.058, 3.666, 19.282], [7.658, 6.108, 22.061], [2.636, 0.592, 18.099], [2.406, 4.995, 21.777], [7.659, 0.858, 22.066], [4.162, 9.916, 23.591], [7.658, 9.918, 23.592], [0.662, 9.921, 23.596], [4.469, 5.411, 18.137], [2.231, 8.508, 17.618], [8.646, 2.542, 14.082], [4.064, 10.318, 18.778], [7.419, 2.665, 15.355], [2.342, 4.211, 10.148], [5.923, 6.95, 17.836], [7.186, 6.669, 14.707], [0.604, 0.714, 14.098], [9.148, 3.623, 12.843], [2.396, 5.969, 18.106], [7.443, 9.722, 10.9], [7.764, 4.176, 16.156], [9.178, 5.838, 18.061], [5.49, 9.596, 18.08], [9.464, 10.092, 13.977], [5.843, 2.954, 14.608], [6.204, 4.41, 18.164], [4.515, 8.789, 15.16], [9.387, 0.554, 18.146], [8.061, 4.427, 17.895], [2.219, 7.092, 15.913], [2.094, 4.391, 11.885], [2.039, 3.215, 17.508], [3.034, 5.65, 12.652]]}, "run_times": ["melt and quench of 2 cells with the learned potential PET-MAD, 64 runs (168 atoms): 2,099 to 6,248 s each on 4 vCPUs (AMD EPYC, Intel Xeon).", "r²SCAN relaxation, 127 runs (168 atoms): 336 to 10,335 s each on 16 vCPUs (AMD EPYC, Intel Xeon).", "HSE06 single point, 4 runs (168 atoms): 605 to 1,280 s each on 16 vCPUs (AMD EPYC, Intel Xeon)."]}